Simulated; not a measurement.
{"formula": "Rb5BiO4F2", "space_group": "Amm2", "property": "electric field gradients and quadrupole couplings", "method": {"name": "r²SCAN+rVV10", "program": "dft", "known_error": "In our tests on 74 crystals, 83 quadrupole couplings of various elements lay typically 10% from the measured ones, and within 25% four times in five, though small ones can be far off."}, "notes": ["The gradients are for atoms at rest. Vzz is the tensor's principal value of largest size. A coupling is the size of eQVzz/h, for the isotope's tabulated quadrupole moment Q (Stone, IAEA, INDC(NDS)-0833, 2021, and for Bi arXiv:2503.19488). A site's number counts its element's sites in the structure's order. The gradients are calculated with harder PAW data than usual, which can change the gradients at elements other than Bi by about a tenth.", "Spin–orbit coupling is left out, which can move the gradients at and beside Bi. In our tests it moved some heavy elements' by next to nothing, and Bi's in Bi₂Se₃ by over half.", "The remaining notes are on the crystal's structure and ground state.", "The gap in r²SCAN+rVV10 is typically 20 to 30% too narrow, by our tests."], "caution": "Some of these results are doubtful; see the notes after them.", "structure": {"cell": {"a": 8.152, "b": 10.212, "c": 6.613}, "sites": [["Rb", "2a", 0, 0, 0], ["Rb", "8f", 0.2558, 0.1839, 0.4906], ["Bi", "2b", 0.5, 0, -0.0059], ["O", "4c", 0.3011, 0, 0.1715], ["O", "4e", 0.5, 0.1564, 0.8106], ["F", "4d", 0, 0.2149, 0.7539]], "relaxed_in": "r²SCAN+rVV10", "starting_structure": "a calculated one from the Alexandria database"}, "values": {"sites": {"Rb1": {"Vzz_1e21_V_per_m2": 4.58, "asymmetry": 0.78, "isotope": "87Rb", "quadrupole_coupling_size_MHz": 14.8, "highest_NQR_line_MHz": 8.11}, "Rb2": {"Vzz_1e21_V_per_m2": 6.87, "asymmetry": 0.51, "isotope": "87Rb", "quadrupole_coupling_size_MHz": 22.2, "highest_NQR_line_MHz": 11.6}, "Bi": {"Vzz_1e21_V_per_m2": -3.37, "asymmetry": 0.4, "Vzz_axis": "along c", "isotope": "209Bi", "quadrupole_coupling_size_MHz": 34.4, "highest_NQR_line_MHz": 5.65}, "O1": {"Vzz_1e21_V_per_m2": 14.8, "asymmetry": 0.08, "isotope": "17O", "quadrupole_coupling_size_MHz": 9.15, "highest_NQR_line_MHz": 2.74}, "O2": {"Vzz_1e21_V_per_m2": 15.0, "asymmetry": 0.05, "isotope": "17O", "quadrupole_coupling_size_MHz": 9.27, "highest_NQR_line_MHz": 2.78}, "F": {"Vzz_1e21_V_per_m2": 1.04, "asymmetry": 0.9}}}, "ground_state": {"method": "r²SCAN+rVV10", "program": "dft", "energy_above_hull_meV_per_atom": 48, "magnetic_order": "none"}, "notes_on_the_results": {"notes": ["By Löwdin's projections, Bi's p orbital along the axis of Vzz holds 0.61 electrons, and the two across it 0.63 each on average. These counts move charge from anions to cations, so they compare only between sites with like neighbours, and to about 0.03 electron. In our tests an imbalance of under 0.2 electron followed the gradient poorly.", "Where the asymmetry is near 1, Vzz's sign and axis say little."]}, "run_times": {"this_property": ["r²SCAN+rVV10 single point with electric field gradients (12 atoms, 144 k-points, 800 eV cutoff): 2.9 min on 4 vCPUs (Intel Xeon).", "r²SCAN+rVV10 single point (12 atoms, 144 k-points): 47 s on 4 vCPUs (Intel Xeon).", "Together these used 15 vCPU-minutes."]}}